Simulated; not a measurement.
{"formula": "ZnScGaO4", "space_group": "R3m", "property": "Raman spectrum", "method": {"name": "harmonic modes at Γ, from force constants, Born charges and Raman tensors by perturbation theory in r²SCAN, with Placzek's formula for a powder's areas at 532 nm and 300 K, off resonance", "program": "The DFT code, with our own scripts for the modes, their symmetries and their areas", "known_error": "In our tests on 40 insulators, half of 110 measured Raman lines were met within 1.4%, and nine in ten within 7%; the line of largest area was the one that is measured strongest in 8 of 10 crystals (whose spectra we took from memory), and no efficiency was set against a measured one."}, "notes": ["Strongest means of largest area. Widths aren't calculated, and a narrow line may stand taller.", "Only a few kinds of bond are examined in naming a mode's motion, so it may also stretch others.", "Stability away from Γ wasn't calculated.", "The remaining notes are on the crystal's structure and ground state.", "The gap in r²SCAN is typically 20 to 30% too narrow, by our tests."], "caution": "Some of these results are doubtful; see the notes after them.", "structure": {"cell": {"a": 3.271, "c": 25.517}, "sites": [["Zn", "3a", 0, 0, 0], ["Sc", "3a", 0, 0, 0.2169], ["Ga", "3a", 0, 0, 0.4347], ["O", "3a", 0, 0, 0.102], ["O", "3a", 0, 0, 0.3575], ["O", "3a", 0, 0, 0.5113], ["O", "3a", 0, 0, 0.9234]], "relaxed_in": "r²SCAN", "starting_structure": "a calculated one, made by putting other elements into a structure from the Materials Project or the Crystallography Open Database and relaxing it with the learned potential PET-OMat"}, "values": {"lines_allowed_by_symmetry": 12, "strongest_line_cm-1": 407, "strongest_line_percent_of_area": 62, "strongest_line_efficiency_1e-9_per_cm_per_sr": 66, "total_efficiency_1e-9_per_cm_per_sr": 110, "lines": [{"frequency_cm-1": 105, "symmetry": "E", "area_percent_of_strongest": "<1", "kinetic_energy_and_motion": "Zn 45%, Sc 35%, O 19%"}, {"frequency_cm-1": 143, "symmetry": "E", "area_percent_of_strongest": 9, "kinetic_energy_and_motion": "Ga 55%, Sc 17%, Zn 16%"}, {"frequency_cm-1": 195, "symmetry": "A1", "area_percent_of_strongest": 8, "kinetic_energy_and_motion": "O 42%, Zn 32%"}, {"frequency_cm-1": 274, "symmetry": "A1", "area_percent_of_strongest": 6, "kinetic_energy_and_motion": "Sc 51%, Zn 35%"}, {"frequency_cm-1": 315, "symmetry": "E", "area_percent_of_strongest": 17, "kinetic_energy_and_motion": "O 71%, Sc 28%"}, {"frequency_cm-1": 322, "symmetry": "A1", "area_percent_of_strongest": 1, "kinetic_energy_and_motion": "Ga 51%, O 45%"}, {"frequency_cm-1": 407, "symmetry": "E", "area_percent_of_strongest": 100, "kinetic_energy_and_motion": "O 97%"}, {"frequency_cm-1": 426, "symmetry": "E", "area_percent_of_strongest": 5, "kinetic_energy_and_motion": "O 87%; stretches Zn–O"}, {"frequency_cm-1": 510, "symmetry": "A1", "area_percent_of_strongest": 1, "kinetic_energy_and_motion": "O 94%"}, {"frequency_cm-1": 595, "symmetry": "E", "area_percent_of_strongest": 1, "kinetic_energy_and_motion": "O 87%; stretches Ga–O"}, {"frequency_cm-1": 623, "symmetry": "A1", "area_percent_of_strongest": 11, "kinetic_energy_and_motion": "O 86%"}, {"frequency_cm-1": 665, "symmetry": "A1", "area_percent_of_strongest": "<1", "kinetic_energy_and_motion": "O 95%; stretches Ga–O and Zn–O"}], "optical_modes_by_where_symmetry_allows_them": {"Raman and infrared": "6A1 + 6E"}, "mean_electronic_permittivity": 4.04}, "ground_state": {"method": "r²SCAN", "program": "dft", "energy_above_hull_meV_per_atom": 36, "magnetic_order": "none"}, "notes_on_the_results": {"notes": ["For the three strongest lines, the sites with at least 15% of the kinetic energy are: O3 (72%) and O4 (22%) in the E line at 407 cm⁻¹; O4 (58%) and Sc (28%) in the E line at 315 cm⁻¹; O2 (30%), O4 (29%) and O3 (24%) in the A1 line at 623 cm⁻¹. An element's sites are numbered in the structure's order.", "With a least direct gap of only 2.94 eV in r²SCAN, the Raman strengths are rough, and in our test a gap of 1.2 eV gave ZnO the wrong strongest line. They grow fast as a gap narrows, so any error in the gap shows in them, and a laser of 2.33 eV that is near the real gap, or above it, gives other strengths, by resonance.", "Polar modes are given at their transverse frequencies, with only the Raman area that is scattered within about 15 cm⁻¹ of those. Their longitudinal and oblique waves scatter at other frequencies, up to 696 cm⁻¹, and are left out of the lines, the total and the shares."]}, "run_times": {"this_property": ["r²SCAN DFPT Γ-point phonons, permittivity and Born charges with their ground state (7 atoms, 256 k-points, further k-points of its own for the field's response): 41 s on 4 vCPUs (Intel Xeon Platinum 8375C).", "r²SCAN DFPT Raman tensors and χ⁽²⁾ with their ground state (7 atoms, 121 k-points, further k-points of its own for the field's response): 36 s on 16 vCPUs (Intel Xeon).", "Together these used 12 vCPU-minutes."]}}